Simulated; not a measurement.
{"property": "core-level binding energies and their shifts (XPS)", "surface": "bare cubic TaN(100), distorted", "species": "H2S (hydrogen sulfide), after a reaction on the surface. It is split into SH (bonded to the surface's Ta) and H (bonded to the surface's Ta). Within the adsorbate 1 S–H bond opened.", "series": ["Core levels of the products of the adsorption of the hydrides of Si, P, S and Cl on bare cubic TaN(100), distorted, changing the element", "Core levels of the products of the adsorption of the hydrides of group 16 on bare cubic TaN(100), distorted, changing the element", "Core levels of the products of the adsorption of H2S and the thiols, RSH, on bare cubic TaN(100), distorted, changing the group R", "Core levels of the products of the adsorption of H2S on the bare (100) faces of cubic nitrides and carbides, changing the compound"], "slab": "The slab was cut from the bulk crystal, with 3 atomic layers. The lowest is held at the bulk's places. The best arrangements from annealing with the learned potential PET-MAD-S were at most 0.01 eV lower in DFT. Here its cell has 48 Ta, 48 N, S and 2 H in all, on 1.54 nm², which makes 0.65 of the added species per nm². Real cubic TaN has vacancies. This perfect, thin slab distorts, which lifts one top N in four and lowers the energy by about 0.17 eV for each top Ta. That pattern is this cell's, not a measured one, and an adsorbate can change it. The clean face is metastable, as a rearranged form of a slab of 64 atoms lies about 0.9 eV lower in r²SCAN+rVV10.", "definition": "A binding energy is the energy that takes one electron out of that atom's core shell, with the other electrons relaxed and the nuclei held, as in the main line of an X-ray photoelectron spectrum (XPS). It counts from the Fermi level. For a shift from a gas, the clean face's work function is added. A shift is this line less the other, so that a positive one is a higher binding energy. Its initial-state part is the change in the depth of the shell's Kohn–Sham level without a hole, and its final-state part is the rest, which is negative where the hole is better screened. Satellites, multiplets and vibrations are left out.", "method": "Plane-wave PAW DFT in VASP 6.6.1, in r²SCAN, RPBE and PBEsol, all on that one structure, with a cutoff of 450 eV, real-space projectors, Gaussian smearing of 0.15 eV, a Γ-centred 3×3 mesh, and the Coulomb kernel cut off across the vacuum. The PAW files are Ta_pv, N_GW, S_GW and H. Each energy is the difference of two self-consistent total energies, with and without the hole (ΔSCF). The hole is spherical and has no spin, and the rest of the core is frozen. The runs have no spin. The electron goes to the Fermi level. Our own classical correction, for a charge and its mirror image with the calculated dipole, takes out the repulsion of the hole's periodic images. Charges are Bader's, from critic2, and count the hole's own. They're only a rough guide to a shift, since a hole makes its atom's basin swell, and the border between two atoms of one element moves easily. So a species' gain of Bader electrons overstates what the hole draws from the slab, most of all where its atom is bonded to the surface. A bond here is a distance within about 0.4 Å of the sum of two covalent radii.", "scale": "The calculation gives only differences, so each functional is made to match one measured line of each element, which no shift depends on: S 2p3/2 at 170.2 eV in H2S gas (as given by Jolly, 1980); Ta 4f7/2 at 21.6 eV from the Fermi level in tantalum (as given by the X-Ray Data Booklet); N 1s at 405.52 eV in NH3 gas (as given by Jana and Herbert, 2023).", "known_errors": "Our lab check was on faces of metals, clean and with atoms or small molecules. r²SCAN missed 19 measured shifts of the substrate's own top atoms by 0.07 eV on average, or 20% of their mean size (RPBE by 0.06 eV and PBEsol by 0.06 eV), and by 0.1 at most, and had the right sign in 15 of the 15 of 0.2 eV or more. It missed 34 binding energies by 0.20 eV on average, or 0.05% (RPBE by 0.26 eV and PBEsol by 0.27 eV), and by 0.7 at most. In a change of those from one species or surface to another it missed by 0.29 eV, or 23% of the changes' mean size. That met our own marks. It had no case like this one, with such a species on this sort of substrate, so these values' errors may be larger. The scale of Ta is set in a metallic crystal, and carries over to other materials less well. On such scales r²SCAN's binding energies of gases were off from measurements by -0.1 to +0.1 eV for Sn, -1.2 to -0.3 eV for Ti, -1.1 to -0.3 eV for Cr, +0.3 to +0.4 eV for Fe and +0.2 to +0.9 eV for Co (at most 0.3%), and no other element was tested. A distance between such a line and another element's has that error too, and shifts between like compounds should be surer. On the molecules by which we chose the PAW files, r²SCAN's shifts differed on average from those of all-electron PySCF, whose whole core relaxes, by 0.29 eV for S (6%; 6 molecules; 0.05 eV in the final-state part alone), 0.19 eV for Ta (6%; 3 molecules; 0.07 eV in the final-state part alone) and 0.04 eV for N (1%; 8 molecules; 0.02 eV in the final-state part alone). In tests on Al, Cu or Ru, a line moved by 0.02 eV on average and 0.07 at most with the holes twice as far apart, at the same coverage (6 holes, in PBEsol); by 0.01 eV on average and 0.02 at most with a finer k-mesh (6 holes, in PBEsol); by 0.04 eV on average and 0.14 at most with a cutoff of 600 eV and exact projectors (6 holes, in r²SCAN). At the top of a tall species the holes' distance moved one by 0.11 eV. No thicker slab of a metal was tested. No shift of a surface species from a free molecule was checked against measurements, and such a one also has the error of the face's vacuum level. The lines are for this coverage, and include the field of the species in the other cells. In three PBEsol tests outside metals, a quarter of the coverage moved a line by 0.14 to 0.37 eV, or 14 to 27% of the species' change to the vacuum level. A line also depends on its structure: bonds 0.02 Å shorter moved one molecule's Hf 4f by 0.22 eV.", "substrate": {"about": "Its own lines are of a hole in a supercell of 128 atoms of the bulk crystal, at the slab's calculated lattice. The scales' crystals have lattices of their own, so even a pure metal's line can differ a little from the one that sets its scale.", "doubt": "Ta's levels in the clean slab's middle lie 0.8 eV higher than the bulk's, from the Fermi level in r²SCAN. So the slab is probably too thin, or too distorted, and its lines and shifts may be off by as much.", "binding_energy_eV": {"Ta 4f7/2": {"r²SCAN": 24.02, "RPBE": 23.92, "PBEsol": 23.89}, "N 1s": {"r²SCAN": 398.42, "RPBE": 398.45, "PBEsol": 398.64}}, "clean_face's_work_function_eV": {"r²SCAN": 3.28, "RPBE": 3.18, "PBEsol": 3.49}, "work_function_with_the_species_in_r²SCAN_eV": 3.66}, "lines": [{"line": "S 2p3/2", "atom": "S1", "which_is": "S in SH, bonded to H, and to 2 Ta of the surface", "atoms_like_it_with_itself": 1, "bond_lengths_ang": {"H": [1.35], "surface Ta": [2.62, 2.63]}, "height_over_the_clean_face's_outermost_heavy_atom_ang": 1.7, "binding_energy_eV": {"r²SCAN": 162.6, "RPBE": 162.63, "PBEsol": 162.61}, "shifts": [{"from": "free H2S's S bonded to 2 H", "eV": {"r²SCAN": -4.32, "RPBE": -4.38, "PBEsol": -4.1}, "initial-state_part_in_r²SCAN_eV": -0.75, "final-state_part_in_r²SCAN_eV": -3.57}], "in_r²SCAN": {"bader_charge_without_and_with_the_hole_e": [-0.51, -0.41], "species'_gain_of_bader_electrons_with_the_hole": 0.52, "correction_for_the_hole's_images_already_included_eV": -0.02}}, {"line": "Ta 4f7/2", "atom": "Ta2", "which_is": "surface Ta bonded to 5 N, and to S of the species", "atoms_like_it_with_itself": 2, "bond_lengths_ang": {"N": [2.2, 2.21, 2.24, 2.29, 2.4], "species S": [2.62]}, "height_over_the_clean_face's_outermost_heavy_atom_ang": -0.6, "binding_energy_eV": {"r²SCAN": 23.75, "RPBE": 23.61, "PBEsol": 23.59}, "shifts": [{"from": "the substrate's own line", "eV": {"r²SCAN": -0.27, "RPBE": -0.3, "PBEsol": -0.31}, "initial-state_part_in_r²SCAN_eV": -0.38, "final-state_part_in_r²SCAN_eV": 0.11}], "in_r²SCAN": {"bader_charge_without_and_with_the_hole_e": [1.79, 1.31], "correction_for_the_hole's_images_already_included_eV": 0.0}}, {"line": "Ta 4f7/2", "atom": "Ta3", "which_is": "surface Ta bonded to H and 5 N", "atoms_like_it_with_itself": 1, "bond_lengths_ang": {"H": [1.78], "N": [2.1, 2.2, 2.21, 2.28, 2.36]}, "height_over_the_clean_face's_outermost_heavy_atom_ang": -0.5, "binding_energy_eV": {"r²SCAN": 23.87, "RPBE": 23.68, "PBEsol": 23.6}, "shifts": [{"from": "the substrate's own line", "eV": {"r²SCAN": -0.15, "RPBE": -0.24, "PBEsol": -0.29}, "initial-state_part_in_r²SCAN_eV": -0.32, "final-state_part_in_r²SCAN_eV": 0.17}], "in_r²SCAN": {"bader_charge_without_and_with_the_hole_e": [2.02, 1.48], "correction_for_the_hole's_images_already_included_eV": 0.0}}], "agreement_of_the_functionals": {"shifts_whose_sign_they_agree_on": 3, "shifts_whose_sign_they_disagree_on": 0, "their_mean_span": "0.15 eV, or 10% of the shifts' mean size"}, "clean_face's_top_atoms'_binding_energies_in_r²SCAN_eV": ["Ta bonded to 5 N, 0.7 Å deep: 23.85"], "structure": {"about": "In Å, with z along the outward normal. The atoms with lines are numbered, and the rest of the species and the slab's nearest atoms follow.", "cell_ang": [[12.409, 0.0, 0.0], [0.0, 12.409, 0.0], [0.0, 0.0, 18.0]], "atoms": ["S1 0.00 0.00 0.00", "Ta2 -0.26 1.36 -2.22", "Ta3 -3.29 1.59 -2.22", "H -1.27 0.05 0.46", "H -3.36 1.69 -0.44", "N -1.96 -0.04 -2.10", "N -1.68 3.08 -2.07", "N 1.48 -0.01 -2.33", "N -4.86 3.14 -2.20", "N -4.91 -0.02 -2.25", "N -0.18 1.72 -4.49", "N -3.25 1.34 -4.56", "N 1.39 3.10 -2.24", "Ta -0.26 -1.38 -2.23", "Ta -1.56 0.01 -4.28", "Ta -4.62 3.06 -4.42", "Ta -1.89 3.08 -4.36", "Ta 1.22 -0.02 -4.48", "Ta -3.18 4.72 -2.37", "Ta -5.00 0.01 -4.43", "Ta -6.52 1.62 -2.38", "Ta -3.28 -1.68 -2.40", "Ta 3.04 1.66 -2.37", "Ta 1.51 3.08 -4.47", "Ta -0.32 4.75 -2.35"]}, "run_times": ["the ground state of a slab in VASP, in PBEsol and then RPBE and then r²SCAN (99 atoms): 2,374 s on 16 vCPUs (AMD EPYC).", "a core hole of a slab in VASP, in PBEsol and then RPBE and then r²SCAN, 3 runs (99 atoms): 1,968 to 2,207 s each on 16 vCPUs (AMD EPYC, Intel Xeon)."]}